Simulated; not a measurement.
{"series": "A molecule parts over two of the surface's atoms (the etchant: HF; the surface: hydroxylated wurtzite ZnO(10-10), with 3.0 terminal OH, 3.0 bridging OH and 3.0 H₂O per nm²; the atoms to which its halves are drawn: Zn and OH)", "what_changes": "the proton's relay", "about": "These values are gathered from the members' own records, and the series may have further members that aren't given here. A pair of members is compared in the methods that have both. The methods disagree on it if two put it in opposite orders, each by more than any stated margin, and it's otherwise too close to tell if one is within that margin. Signs are counted likewise. A percentage is null where the mean size is within the margin. Agreement between methods doesn't show that they're right.", "quantities": [{"quantity": "the barrier from the lowest earlier minimum on the surface to the saddle, in eV", "methods_and_checks": ["Plane-wave PAW DFT on slabs in VASP 6.6.1, with no zero-point terms. A learned potential proposed the structures, r²SCAN+rVV10 converged them, and any other method is a single point on those. This sort of step hasn't been checked against measurements. Where 17 saddles from the same search were set against experiments, mostly for small molecules on silicon and metals, r²SCAN+rVV10's energy from the gas was off by 0.38 eV on average (70% of their mean size), and too low in 16. These checks, and any counts of repeated searches, are from calculations in our DFT code, another code. The quickest 26 of 28 steps that were searched afresh in both codes had the same sort of outcome, though in one a search found only a part of the path. Their r²SCAN+rVV10 barriers and other energies differed by a mean 0.018 eV (under 2%), and by at most 0.05 eV but for two reaction energies (0.13 and 0.28 eV), whose searches probably found different products. The other 2 weren't compared. RPBE has no dispersion term, so can put a state that dispersion binds, as it does a large adsorbed molecule, far too high. The methods' agreement is therefore also counted without it."], "members": [{"member": "HF", "note": "Only a later part of the step has a saddle."}, {"member": "H₂O", "r²SCAN+rVV10": 0.24, "HSE06-D3(BJ)": 0.35, "rev-vdW-DF2": 0.32, "RPBE": 0.43}, {"member": "none", "r²SCAN+rVV10": 0.12, "HSE06-D3(BJ)": 0.2, "rev-vdW-DF2": 0.19, "RPBE": 0.29}], "agreement": {"margin": 0.03, "all methods but RPBE": {"on_each_member's_sign": {"agree": 2, "disagree": 0}, "on_each_pair's_order": {"agree": 1, "disagree": 0}}, "all methods": {"on_each_member's_sign": {"agree": 2, "disagree": 0}, "on_each_pair's_order": {"agree": 1, "disagree": 0}}, "HSE06-D3(BJ) against r²SCAN+rVV10": {"on_each_member's_sign": {"agree": 2, "disagree": 0}, "on_each_pair's_order": {"agree": 1, "disagree": 0}, "mean_difference": 0.095, "mean_absolute_difference_as_percent_of_the_mean_size": 52.8, "mean_absolute_difference_in_changes_between_members_as_percent_of_their_mean_size": 25.0}, "rev-vdW-DF2 against r²SCAN+rVV10": {"on_each_member's_sign": {"agree": 2, "disagree": 0}, "on_each_pair's_order": {"agree": 1, "disagree": 0}, "mean_difference": 0.075, "mean_absolute_difference_as_percent_of_the_mean_size": 41.7, "mean_absolute_difference_in_changes_between_members_as_percent_of_their_mean_size": 8.3}, "RPBE against r²SCAN+rVV10": {"on_each_member's_sign": {"agree": 2, "disagree": 0}, "on_each_pair's_order": {"agree": 1, "disagree": 0}, "mean_difference": 0.18, "mean_absolute_difference_as_percent_of_the_mean_size": 100.0, "mean_absolute_difference_in_changes_between_members_as_percent_of_their_mean_size": 16.7}}}, {"quantity": "the largest rise on the whole way from the reactants to the products, any desorption included, in eV", "methods_and_checks": ["Plane-wave PAW DFT on slabs in VASP 6.6.1, with no zero-point terms. A learned potential proposed the structures, r²SCAN+rVV10 converged them, and any other method is a single point on those. This sort of step hasn't been checked against measurements. Where 17 saddles from the same search were set against experiments, mostly for small molecules on silicon and metals, r²SCAN+rVV10's energy from the gas was off by 0.38 eV on average (70% of their mean size), and too low in 16. These checks, and any counts of repeated searches, are from calculations in our DFT code, another code. The quickest 26 of 28 steps that were searched afresh in both codes had the same sort of outcome, though in one a search found only a part of the path. Their r²SCAN+rVV10 barriers and other energies differed by a mean 0.018 eV (under 2%), and by at most 0.05 eV but for two reaction energies (0.13 and 0.28 eV), whose searches probably found different products. The other 2 weren't compared. RPBE has no dispersion term, so can put a state that dispersion binds, as it does a large adsorbed molecule, far too high. The methods' agreement is therefore also counted without it."], "members": [{"member": "HF", "note": "Only a later part of the step has a saddle."}, {"member": "H₂O", "note": "It includes the relay's own desorption.", "r²SCAN+rVV10": 1.16, "HSE06-D3(BJ)": 1.0, "rev-vdW-DF2": 1.01, "RPBE": 0.43}, {"member": "none", "r²SCAN+rVV10": 0.75, "HSE06-D3(BJ)": 0.7, "rev-vdW-DF2": 0.67, "RPBE": 0.29}], "agreement": {"margin": 0.03, "all methods but RPBE": {"on_each_member's_sign": {"agree": 2, "disagree": 0}, "on_each_pair's_order": {"agree": 1, "disagree": 0}}, "all methods": {"on_each_member's_sign": {"agree": 2, "disagree": 0}, "on_each_pair's_order": {"agree": 1, "disagree": 0}}, "HSE06-D3(BJ) against r²SCAN+rVV10": {"on_each_member's_sign": {"agree": 2, "disagree": 0}, "on_each_pair's_order": {"agree": 1, "disagree": 0}, "mean_difference": -0.105, "mean_absolute_difference_as_percent_of_the_mean_size": 11.0, "mean_absolute_difference_in_changes_between_members_as_percent_of_their_mean_size": 26.8}, "rev-vdW-DF2 against r²SCAN+rVV10": {"on_each_member's_sign": {"agree": 2, "disagree": 0}, "on_each_pair's_order": {"agree": 1, "disagree": 0}, "mean_difference": -0.115, "mean_absolute_difference_as_percent_of_the_mean_size": 12.0, "mean_absolute_difference_in_changes_between_members_as_percent_of_their_mean_size": 17.1}, "RPBE against r²SCAN+rVV10": {"on_each_member's_sign": {"agree": 2, "disagree": 0}, "on_each_pair's_order": {"agree": 1, "disagree": 0}, "mean_difference": -0.595, "mean_absolute_difference_as_percent_of_the_mean_size": 62.3, "mean_absolute_difference_in_changes_between_members_as_percent_of_their_mean_size": 65.9}}}, {"quantity": "the saddle's energy from the gas, in eV", "methods_and_checks": ["Plane-wave PAW DFT on slabs in VASP 6.6.1, with no zero-point terms. A learned potential proposed the structures, r²SCAN+rVV10 converged them, and any other method is a single point on those. This sort of step hasn't been checked against measurements. Where 17 saddles from the same search were set against experiments, mostly for small molecules on silicon and metals, r²SCAN+rVV10's energy from the gas was off by 0.38 eV on average (70% of their mean size), and too low in 16. These checks, and any counts of repeated searches, are from calculations in our DFT code, another code. The quickest 26 of 28 steps that were searched afresh in both codes had the same sort of outcome, though in one a search found only a part of the path. Their r²SCAN+rVV10 barriers and other energies differed by a mean 0.018 eV (under 2%), and by at most 0.05 eV but for two reaction energies (0.13 and 0.28 eV), whose searches probably found different products. The other 2 weren't compared. RPBE has no dispersion term, so can put a state that dispersion binds, as it does a large adsorbed molecule, far too high. The methods' agreement is therefore also counted without it."], "members": [{"member": "HF", "note": "Only a later part of the step has a saddle."}, {"member": "H₂O", "r²SCAN+rVV10": -1.19, "HSE06-D3(BJ)": -0.96, "rev-vdW-DF2": -0.98, "RPBE": -0.22}, {"member": "none", "r²SCAN+rVV10": -0.73, "HSE06-D3(BJ)": -0.6, "rev-vdW-DF2": -0.61, "RPBE": -0.26}], "agreement": {"margin": 0.03, "all methods but RPBE": {"on_each_member's_sign": {"agree": 2, "disagree": 0}, "on_each_pair's_order": {"agree": 1, "disagree": 0}}, "all methods": {"on_each_member's_sign": {"agree": 2, "disagree": 0}, "on_each_pair's_order": {"agree": 0, "disagree": 1}}, "HSE06-D3(BJ) against r²SCAN+rVV10": {"on_each_member's_sign": {"agree": 2, "disagree": 0}, "on_each_pair's_order": {"agree": 1, "disagree": 0}, "mean_difference": 0.18, "mean_absolute_difference_as_percent_of_the_mean_size": 18.8, "mean_absolute_difference_in_changes_between_members_as_percent_of_their_mean_size": 21.7}, "rev-vdW-DF2 against r²SCAN+rVV10": {"on_each_member's_sign": {"agree": 2, "disagree": 0}, "on_each_pair's_order": {"agree": 1, "disagree": 0}, "mean_difference": 0.165, "mean_absolute_difference_as_percent_of_the_mean_size": 17.2, "mean_absolute_difference_in_changes_between_members_as_percent_of_their_mean_size": 19.6}, "RPBE against r²SCAN+rVV10": {"on_each_member's_sign": {"agree": 2, "disagree": 0}, "on_each_pair's_order": {"agree": 0, "disagree": 1}, "mean_difference": 0.72, "mean_absolute_difference_as_percent_of_the_mean_size": 75.0, "mean_absolute_difference_in_changes_between_members_as_percent_of_their_mean_size": 108.7}}}, {"quantity": "the adsorption energy, in eV", "methods_and_checks": ["Plane-wave PAW DFT on slabs in VASP 6.6.1, with no zero-point terms. A learned potential proposed the structures, r²SCAN+rVV10 converged them, and any other method is a single point on those. This sort of step hasn't been checked against measurements. Where 17 saddles from the same search were set against experiments, mostly for small molecules on silicon and metals, r²SCAN+rVV10's energy from the gas was off by 0.38 eV on average (70% of their mean size), and too low in 16. These checks, and any counts of repeated searches, are from calculations in our DFT code, another code. The quickest 26 of 28 steps that were searched afresh in both codes had the same sort of outcome, though in one a search found only a part of the path. Their r²SCAN+rVV10 barriers and other energies differed by a mean 0.018 eV (under 2%), and by at most 0.05 eV but for two reaction energies (0.13 and 0.28 eV), whose searches probably found different products. The other 2 weren't compared. RPBE has no dispersion term, so can put a state that dispersion binds, as it does a large adsorbed molecule, far too high. The methods' agreement is therefore also counted without it."], "members": [{"member": "HF", "note": "Its own record lists a doubt. Its path starts with one bond already parted, for which no saddle was located.", "r²SCAN+rVV10": -1.19, "HSE06-D3(BJ)": -1.0, "rev-vdW-DF2": -1.0, "RPBE": -0.39}, {"member": "H₂O", "r²SCAN+rVV10": -1.43, "HSE06-D3(BJ)": -1.3, "rev-vdW-DF2": -1.3, "RPBE": -0.66}, {"member": "none", "r²SCAN+rVV10": -0.85, "HSE06-D3(BJ)": -0.81, "rev-vdW-DF2": -0.8, "RPBE": -0.55}], "agreement": {"margin": 0.03, "all methods but RPBE": {"on_each_member's_sign": {"agree": 3, "disagree": 0}, "on_each_pair's_order": {"agree": 3, "disagree": 0}}, "all methods": {"on_each_member's_sign": {"agree": 3, "disagree": 0}, "on_each_pair's_order": {"agree": 2, "disagree": 1}}, "HSE06-D3(BJ) against r²SCAN+rVV10": {"on_each_member's_sign": {"agree": 3, "disagree": 0}, "on_each_pair's_order": {"agree": 3, "disagree": 0}, "mean_difference": 0.12, "mean_absolute_difference_as_percent_of_the_mean_size": 10.4, "mean_absolute_difference_in_changes_between_members_as_percent_of_their_mean_size": 25.9}, "rev-vdW-DF2 against r²SCAN+rVV10": {"on_each_member's_sign": {"agree": 3, "disagree": 0}, "on_each_pair's_order": {"agree": 3, "disagree": 0}, "mean_difference": 0.123, "mean_absolute_difference_as_percent_of_the_mean_size": 10.7, "mean_absolute_difference_in_changes_between_members_as_percent_of_their_mean_size": 24.1}, "RPBE against r²SCAN+rVV10": {"on_each_member's_sign": {"agree": 3, "disagree": 0}, "on_each_pair's_order": {"agree": 2, "disagree": 1}, "mean_difference": 0.623, "mean_absolute_difference_as_percent_of_the_mean_size": 53.9, "mean_absolute_difference_in_changes_between_members_as_percent_of_their_mean_size": 86.2}}}, {"quantity": "the reaction energy, in eV", "methods_and_checks": ["Plane-wave PAW DFT on slabs in VASP 6.6.1, with no zero-point terms. A learned potential proposed the structures, r²SCAN+rVV10 converged them, and any other method is a single point on those. This sort of step hasn't been checked against measurements. Where 17 saddles from the same search were set against experiments, mostly for small molecules on silicon and metals, r²SCAN+rVV10's energy from the gas was off by 0.38 eV on average (70% of their mean size), and too low in 16. These checks, and any counts of repeated searches, are from calculations in our DFT code, another code. The quickest 26 of 28 steps that were searched afresh in both codes had the same sort of outcome, though in one a search found only a part of the path. Their r²SCAN+rVV10 barriers and other energies differed by a mean 0.018 eV (under 2%), and by at most 0.05 eV but for two reaction energies (0.13 and 0.28 eV), whose searches probably found different products. The other 2 weren't compared. RPBE has no dispersion term, so can put a state that dispersion binds, as it does a large adsorbed molecule, far too high. The methods' agreement is therefore also counted without it. A relay comes back unchanged, so it can't change this energy. Any differences here only show which forms of the surface and the product each case's search found."], "members": [{"member": "HF", "note": "Its own record lists a doubt.", "r²SCAN+rVV10": -0.34, "HSE06-D3(BJ)": -0.31, "rev-vdW-DF2": -0.29, "RPBE": -0.39}, {"member": "H₂O", "r²SCAN+rVV10": -0.34, "HSE06-D3(BJ)": -0.31, "rev-vdW-DF2": -0.29, "RPBE": -0.39}, {"member": "none", "r²SCAN+rVV10": -0.34, "HSE06-D3(BJ)": -0.31, "rev-vdW-DF2": -0.29, "RPBE": -0.39}], "agreement": {"margin": 0.03, "all methods but RPBE": {"on_each_member's_sign": {"agree": 3, "disagree": 0}, "on_each_pair's_order": {"agree": 0, "disagree": 0, "too_close_to_tell": 3}}, "all methods": {"on_each_member's_sign": {"agree": 3, "disagree": 0}, "on_each_pair's_order": {"agree": 0, "disagree": 0, "too_close_to_tell": 3}}, "HSE06-D3(BJ) against r²SCAN+rVV10": {"on_each_member's_sign": {"agree": 3, "disagree": 0}, "on_each_pair's_order": {"agree": 0, "disagree": 0, "too_close_to_tell": 3}, "mean_difference": 0.03, "mean_absolute_difference_as_percent_of_the_mean_size": 8.8, "mean_absolute_difference_in_changes_between_members_as_percent_of_their_mean_size": null}, "rev-vdW-DF2 against r²SCAN+rVV10": {"on_each_member's_sign": {"agree": 3, "disagree": 0}, "on_each_pair's_order": {"agree": 0, "disagree": 0, "too_close_to_tell": 3}, "mean_difference": 0.05, "mean_absolute_difference_as_percent_of_the_mean_size": 14.7, "mean_absolute_difference_in_changes_between_members_as_percent_of_their_mean_size": null}, "RPBE against r²SCAN+rVV10": {"on_each_member's_sign": {"agree": 3, "disagree": 0}, "on_each_pair's_order": {"agree": 0, "disagree": 0, "too_close_to_tell": 3}, "mean_difference": -0.05, "mean_absolute_difference_as_percent_of_the_mean_size": 14.7, "mean_absolute_difference_in_changes_between_members_as_percent_of_their_mean_size": null}}}]}